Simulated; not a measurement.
{"what": "The least recoil energy that knocks H₂O off a surface, as in sputtering and in the ion step of plasma atomic layer etching", "surface": "a rearranged form of amorphous SiO₂ with free OH, then modified (added HCl: 4 in the cell, or 2.8 per nm²)", "kick": "It's given to the group H₂O, led by its O, along the outward normal. All its atoms get the same velocity, whereas a real collision usually hits one. Of a recoil of the O alone, only 89% would be the motion of the group as a whole, so its threshold could be quite different.", "series": "Other records change the material, its ending, the modifier, its coverage, the kicked atoms or the angle.", "method": "Born–Oppenheimer molecular dynamics in plane-wave PAW DFT, with r²SCAN in VASP, a cutoff of 400 eV and no dipole correction. So these trajectories have PREC = Accurate, a tolerance of 2e-6 eV for the electrons, and steps at most two thirds as long. The cell has Γ alone, Gaussian smearing of 0.08 eV, whose free energy it follows, and the PAW files Cl, H, O and Si.", "search": "The kicked atoms are given one common velocity, and the rest start still, at 0 K. Velocity Verlet moves them on VASP's forces, with no thermostat and a time step that keeps each move under about 0.1 Å. As bonds stretch, the electrons are solved again from spin-polarised starts, and a lower state is taken. A trial near the threshold then goes back to about where that state became the lower. The energy that it still gains is added to the outward motion of the kicked atoms and their ligands. A trial ends once the leading atom has turned back, or has come clear, with whatever it carries, by 2.5 Å more than the covalent radii's sum and at least 4 Å, or by 0.8 Å less once it's over the whole slab and pulled by under 0.2 eV/Å. One that does neither in 1.6 ps or 1,050 steps, or that nears the slab's next image, counts as not leaving. One that is clear counts as leaving if it has energy to spare. That is its kinetic energy along the normal, less the binding that remains and the numerical drift of the total energy, of which a hot molecule, or one with atoms that weren't kicked, is charged only its rise's share. The binding comes from the slab and the fragment calculated apart, each neutral and as it stands. Kicks are tried until one that takes it off and one that doesn't lie within 6%. That assumes that a stronger kick never does less, which can fail where the atom runs into others or can take them with it. Where that seemed likely, a weaker kick was tried too.", "limits": "This is one site and one direction, and counts only the first flight. What leaves is taken to be neutral, and the electrons stay in their lowest state that was found. Their total spin is free to change, which a real flight may be too quick for, and would then cost more. There are no vibrations, which would spread the threshold, and no spin–orbit coupling, which would lower it for a heavy open-shell atom. It isn't the ion energy at which sputtering begins, since an ion passes on only part of its energy, and that has to be turned outwards.", "check_against_measurements": "Three thresholds in r²SCAN were checked against electron-beam damage. A threshold's largest part is the energy to free an atom, which was checked by 24 elements' cohesive energies, without zero-point or spin–orbit terms. In r²SCAN those are a mean of 0.36 eV (6%) off, and the differences between elements 0.51 eV (25%), of which 94% have the right sign. The three thresholds meet the marks that were set beforehand, and those differences miss theirs, of 20%. Neither check has a surface of this sort, so it's unchecked.", "slab": "Cl₄H₁₂O₅₈Si₂₉, over 145 Å². The slab was cut from a glass that the learned potential PET-MAD-S 1.6 quenched from the melt, and that r²SCAN+rVV10 relaxed to zero stress. Its lower part is held, and the cut bonds there are capped with H or OH. That potential chose which silanols to condense, and annealed the top, and r²SCAN+rVV10 then chose among several forms. This is one patch of 1.5 nm² of one glass, whose sites differ from each other and from other patches'. It has strained small rings, and hollows about 5 Å deep. Its two silanols are a vicinal pair, with no hydrogen bond. One top Si is strongly flattened, and may be unusually reactive. All that, and any count in its name, describes the surface as it was first made. A further search with nothing added, on learned potentials and then in DFT, found a rearranged form, which is the start here. Its energy against the first, in eV a cell, is -2.41 in r²SCAN+rVV10, -2.19 in RPBE and -2.13 in rev-vdW-DF2. Back bonds broken: 4 Si–O. New ones: 4 Si–O. Pairs of tetrahedra that share an edge, which may be unusually reactive: 1, against 0 at first. A real surface needn't have this form. The modified layer is the lowest, in r²SCAN+rVV10 in our DFT code, of those that learned potentials proposed after 4,979 trial structures. A plasma leaves a layer that is less ordered, and often thicker. Its lattice is r²SCAN+rVV10's, from our DFT code. Its free atoms were relaxed in r²SCAN in VASP, to a largest force of 0.04 eV/Å.", "threshold_in_r²SCAN": {"eV": 1.02, "between_eV": [1.002, 1.057], "found": "where the spare energy vanishes, by interpolation", "the_O_leaves_just_above_it_as": "H₂O", "ratio_to_the_frozen_removal_energy": 1.02}, "the_kicked_atoms": {"about": "In r²SCAN, before the kick. Bonds are judged by distance, up to 1.25 times the covalent radii's sum, but none is counted between a compound's cations, and only one for an H on a non-metal. Bader's charges scatter by about 0.1 e between like atoms.", "kicked_mass_Da": 18.0, "depth_of_the_O_under_the_highest_atom_Å": 0.83, "bonds_to_the_rest_Å": "none", "bonds_within_the_group_Å": {"O–H": [0.97, 0.98]}, "nearest_contact": "O–H, at 1.50 Å. With no bond by that rule, it may still be held by its charge or by hydrogen bonds.", "Bader_charges_e": {"the_kicked_O": -1.3, "the_whole_group": 0.04}, "the_slab's_gap_on_these_k_points_eV": 6.19}, "frozen_removal_energy": {"about": "The energy to take the kicked atoms far away with every atom frozen, theirs and the slab's, as single points on the r²SCAN structure. The slab and the free atoms are each neutral, and each the lowest that a few starting spins led to. The other methods start from r²SCAN's electronic states, and only rVV10 has long-range dispersion. Nothing relaxes, so it's more than a desorption energy.", "eV": {"r²SCAN": 1.0, "r²SCAN+rVV10": 1.1, "PBEsol": 1.07, "RPBE": 0.59, "HSE06": 0.89}, "the_methods": "agree that it costs energy", "spread_eV": 0.51, "spread_%_of_r²SCAN's": 51.1, "moments_in_r²SCAN_μB": {"free H₂O": 0, "the slab that is left": 0.0}}, "trials_in_r²SCAN": [{"kick_eV": 1.002, "outcome": "H₂O comes clear, but would fall back", "after_fs": 229, "steps_calculated": 229, "highest_rise_of_the_group's_centre_Å": 4.46, "kinetic_energy_along_the_normal_eV": 0.08, "binding_that_remains_eV": 0.1, "spare_eV": -0.02, "drift_of_the_total_energy_%_of_the_kick": 0.3}, {"kick_eV": 1.057, "outcome": "H₂O leaves", "after_fs": 192, "steps_calculated": 192, "highest_rise_of_the_group's_centre_Å": 4.29, "kinetic_energy_along_the_normal_eV": 0.17, "binding_that_remains_eV": 0.1, "spare_eV": 0.06, "drift_of_the_total_energy_%_of_the_kick": 0.4}], "the_slowest_flight_that_left": {"about": "In r²SCAN, after the kick of 1.057 eV. The rise, the kinetic energy and the pull are along the normal, for the centre of mass of the kicked atoms with any ligands that hung on them, less any that have broken away. Their moment is that within the PAW spheres, which hold only part of it.", "columns": ["fs", "rise_Å", "kinetic_energy_eV", "the_cell's_potential_energy_eV", "pull_back_eV_per_Å", "moment_μB"], "rows": [[16.0, 0.52, 0.89, 0.11, 0.26, 0.0], [32.0, 1.0, 0.83, 0.18, 0.14, 0.0], [50.0, 1.52, 0.71, 0.3, 0.27, 0.0], [69.0, 2.02, 0.59, 0.41, 0.21, 0.0], [90.0, 2.52, 0.48, 0.51, 0.23, 0.0], [113.0, 3.01, 0.36, 0.6, 0.23, 0.0], [140.0, 3.5, 0.27, 0.67, 0.16, 0.0], [172.0, 4.01, 0.2, 0.72, 0.12, 0.0]], "hardest_pull_eV_per_Å": 0.42, "at_a_rise_of_Å": 0.27, "as_H₂O_comes_clear": {"angle_from_the_normal_deg": 37, "kinetic_energy_of_its_sideways_motion_eV": 0.1, "kinetic_energy_of_its_rotation_and_vibration_eV": 0.01, "kinetic_energy_of_the_slab_eV": 0.05, "largest_move_of_an_atom_of_the_slab_Å": 1.1}}, "tests_of_the_method": {"The frozen removal energy in r²SCAN on a shifted 2×2 mesh": {"eV": 1.0, "difference_eV": 0.0, "difference_%": 0.1}}, "structure": {"about": "In Å, with atoms counted from 0.", "cell": [[12.048, 0.0, 0.0], [-0.184, 12.041, 0.0], [0.0, 0.0, 25.3]], "symbols": ["O", "Si", "Si", "Si", "O", "Si", "O", "O", "O", "O", "O", "O", "O", "O", "O", "O", "Si", "Si", "Si", "Si", "Si", "O", "O", "O", "O", "O", "H", "H", "O", "O", "H", "H", "H", "H", "Si", "Si", "O", "O", "O", "O", "Si", "O", "O", "Si", "O", "Si", "O", "Si", "O", "Si", "Si", "Si", "O", "O", "O", "Si", "Si", "O", "Si", "O", "Si", "Si", "Si", "Si", "O", "O", "O", "O", "Si", "Si", "Si", "Si", "O", "O", "O", "O", "O", "O", "O", "O", "O", "O", "O", "O", "O", "O", "O", "O", "O", "O", "O", "O", "O", "H", "H", "H", "Cl", "Cl", "H", "H", "Cl", "Cl", "H"], "positions": [[8.161, 3.645, 3.092], [6.606, 3.958, 3.436], [6.571, 8.685, 3.449], [0.771, 0.764, 3.654], [7.192, 10.182, 3.744], [9.444, 3.98, 4.027], [5.076, 8.57, 4.086], [7.549, 7.546, 4.092], [5.941, 2.668, 4.148], [2.237, 0.405, 4.21], [6.488, 5.182, 4.481], [9.145, 0.083, 4.704], [11.695, 0.874, 4.784], [9.067, 5.368, 4.81], [3.884, 10.753, 4.875], [9.703, 2.679, 4.951], [7.654, 6.183, 4.968], [7.948, 10.878, 5.0], [10.2, 1.178, 5.301], [4.285, 9.267, 5.312], [3.326, 0.06, 5.346], [8.806, 9.659, 5.647], [2.968, 8.441, 5.835], [6.863, 11.426, 6.101], [5.329, 9.28, 6.562], [2.308, 11.819, 6.685], [5.891, 4.253, 2.189], [6.495, 8.504, 2.0], [0.771, 2.226, 2.933], [0.269, 11.59, 2.618], [10.634, 4.226, 3.212], [2.94, 4.14, 3.884], [1.397, 2.37, 2.221], [11.44, 11.547, 2.236], [2.925, 4.295, 5.345], [5.303, 2.539, 5.621], [4.458, 1.168, 5.649], [2.878, 5.88, 5.561], [4.308, 3.746, 5.972], [7.444, 6.441, 6.547], [2.853, 7.051, 6.647], [6.525, 2.695, 6.654], [10.24, 1.053, 6.919], [9.297, 9.585, 7.182], [10.822, 10.038, 7.371], [1.248, 3.252, 7.698], [9.102, 8.105, 7.735], [7.144, 11.593, 7.707], [8.989, 3.248, 7.691], [5.103, 8.351, 7.92], [7.879, 7.077, 7.967], [7.51, 2.598, 7.903], [1.465, 6.924, 7.465], [7.818, 1.028, 8.114], [8.356, 10.581, 8.067], [2.033, 0.255, 8.163], [11.536, 10.473, 8.759], [5.937, 11.336, 8.753], [0.883, 6.078, 8.728], [0.41, 9.249, 9.247], [3.488, 10.235, 9.965], [6.15, -0.467, 10.39], [1.104, 8.475, 10.489], [10.865, 7.574, 12.193], [4.197, 7.033, 7.574], [10.439, 10.748, 9.934], [8.565, 6.019, 8.986], [1.735, 3.551, 6.173], [10.322, 2.315, 7.941], [9.902, 2.803, 10.793], [10.013, 5.826, 9.716], [6.845, 2.564, 10.747], [11.69, 3.09, 7.622], [2.805, 11.523, 9.225], [4.217, 9.206, 8.954], [7.482, -1.121, 11.051], [6.542, 7.857, 8.5], [8.387, 2.443, 11.233], [1.987, 1.895, 8.251], [6.814, 3.181, 9.24], [-0.745, 5.973, 8.721], [0.53, -0.241, 8.462], [9.951, -1.033, 12.612], [10.179, 6.939, 10.873], [1.513, 4.564, 8.643], [10.317, 1.888, 9.508], [1.364, 6.924, 10.04], [12.17, 8.45, 11.775], [6.162, 1.104, 10.741], [10.024, 4.357, 10.389], [4.621, 10.861, 10.941], [2.435, 9.34, 10.821], [9.766, 8.502, 12.932], [9.533, 10.961, 9.657], [7.41, -2.073, 11.294], [10.429, -0.962, 11.763], [11.419, 6.081, 13.438], [7.049, 8.008, 12.084], [8.321, 8.186, 12.542], [9.804, 9.531, 12.864], [11.136, 2.363, 12.314], [5.823, 3.777, 11.974], [9.039, -0.793, 12.373]], "held_atoms": [0, 1, 2, 3, 4, 5, 6, 7, 8, 9, 10, 11, 12, 13, 14, 15, 16, 17, 18, 19, 20, 21, 22, 23, 24, 25, 26, 27, 28, 29, 30, 31, 32, 33], "kicked_atoms": [82, 95, 102], "direction_of_the_kick": [0, 0, 1], "moves_of_over_0.2_Å_by_the_end_of_the_trial_at_1.057_eV": {"O 82": [0.17, -0.9, 4.19], "H 93": [0.15, 0.1, 0.28], "H 95": [0.22, -0.2, 5.27], "H 98": [-0.23, 0.04, 0.1], "H 99": [0.27, -0.53, 0.93], "H 102": [0.24, -1.0, 4.87]}}, "run_times": ["r²SCAN relaxation in VASP (103 atoms): 761 s on 32 vCPUs (AMD EPYC).", "single point in VASP (r²SCAN), 6 runs (100 to 103 atoms): 72 to 201 s each on 32 vCPUs (AMD EPYC, Intel Xeon).", "single points of a free atom or molecule in VASP, in several spin states (r²SCAN), 3 runs (3 atoms): 37 to 66 s each on 16 vCPUs (AMD EPYC, Intel Xeon).", "a leg of a r²SCAN trajectory in VASP, 11 runs (103 atoms): 788 to 4,707 s each on 32 vCPUs (AMD EPYC, Intel Xeon).", "single points in VASP (r²SCAN, r²SCAN+rVV10, PBEsol, RPBE), 2 runs (100 to 103 atoms): 124 to 129 s each on 32 vCPUs (AMD EPYC).", "single points of a free atom or molecule in VASP, in several spin states (r²SCAN, r²SCAN+rVV10, PBEsol, RPBE) (3 atoms): 60 s on 16 vCPUs (AMD EPYC).", "r²SCAN single point in VASP, with Bader's charges by critic2 (103 atoms): 141 s on 32 vCPUs (AMD EPYC).", "single points in VASP (r²SCAN, HSE06), 2 runs (100 to 103 atoms): 432 to 437 s each on 32 vCPUs (AMD EPYC).", "single points of a free atom or molecule in VASP, in several spin states (r²SCAN, HSE06) (3 atoms): 47 s on 16 vCPUs (Intel Xeon)."]}